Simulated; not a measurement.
{"step": "CH2OH* → CH2* + OH*", "face": "C54-TiSi₂(111)", "about": "Part of a network of reactions for the thermal atomic layer deposition of TiSi2 on itself. The slab was cut from the crystal at rev-vdW-DF2's lattice (a = 4.805, b = 8.267, c = 8.541 Å), and is 6.9 Å thick, with its lowest 42% of atoms held and Si outermost. In rev-vdW-DF2 it had the lowest surface energy of 26 endings of 9 low-index faces that aren't polar, each in its smallest cell, at chemical potentials midway between those of the film's equilibria with its two neighbouring solids. In rev-vdW-DF2's tests of this slab with Cl, CO and an adatom, a finer k-mesh than the energies' moved an energy of adsorption by up to 0.01 eV (1.1%), a wider cell (where the site was the same) by 0.006 eV (0.5%), and more held layers by 0.04 eV (3.5%), where the percentages are of those energies' mean size. The film is taken to be this form of the crystal, though it may grow in another, or be amorphous.", "method": "Plane-wave PAW DFT in our DFT code. rev-vdW-DF2 made the structures and vibrations, from starts that learned potentials proposed, and r²SCAN+rVV10, optB88-vdW and RPBE are single points on those structures. optB88-vdW is close kin to rev-vdW-DF2, so their agreement shows little, and RPBE has no dispersion, so it binds large fragments too weakly. A star marks what is adsorbed. Each fragment is alone in its cell on a clean face, where a film that grows is crowded and rough. Energies are electronic, with no zero-point energy unless they say so. The slab is Ti24Si48, with its lowest 30 atoms held, in a cell of 1.36 nm² by 22.5 Å, with a dipole correction. Its k-mesh is 2×2 shifted for structures and 3×3 for energies, which are extrapolated from a Gaussian smearing of 0.2 eV. Each energy had a search for lower electronic states. rev-vdW-DF2's also tested for a magnet, and the other methods have spin only where it found one. Wavenumbers are with the slab held still, so by the reduced mass the stretch of a bond to one of its atoms is too low, by up to about half where that atom is much the lighter. Reactants and products are each at their lowest found, and apart, from runs that aren't among those timed here. Atoms count as bonded within 1.22 times the sum of their covalent radii plus 0.1 Å, and hollows of different stacking aren't told apart.", "search": "The learned potential PET-MAD began 18 scans and 40 guesses with the bonds half made, and refined the lowest, which it also tried at 24 other places. Another learned potential climbed from 32 copies of the lowest tops. DFT tried 3 of the lowest paths, and a lower one may exist. Moves between sites and conformers are taken to be faster than the step. One calculator jumped between all these structures, which is the likely cause of any warning on its trajectory's energy.", "known_errors": ["Against 15 barriers of small molecules on Ru, Rh, Ir and NiAl, derived from measurements (three are those of functionals that match molecular beams, one of them RPBE), the mean absolute error was 0.41 eV (46% of the mean size) in rev-vdW-DF2, 0.50 (55%) in r²SCAN+rVV10, 0.35 (39%) in optB88-vdW and 0.16 (18%) in RPBE. On average rev-vdW-DF2 put the 7 from the gas 0.56 eV (77%) too low, the 5 splittings on the surface 0.29 eV (31%) too low and the 3 recombinations 0.28 eV (22%) too high. In rev-vdW-DF2, 29 differences between them of over 0.2 eV (0.87 on average) were 58% off, and 86% had the right sign. So rev-vdW-DF2 missed our pass mark (0.2 eV and 25%, with differences under 50% off and 85% right in sign). RPBE met it. Trends between faces are barely tested. No measured case had a halogen, a precursor or a large ligand, or was on Mo or a silicide.", "A random 162 steps were searched again on PET-MAD alone, about three times as hard and from another seed. In rev-vdW-DF2 its top was over 0.1 eV lower (about 14% of a typical barrier) in 24, and that much higher in 11. Only 10 of the lower ones were converged saddles that lead to the products, and those were at most 0.5 eV lower.", "As a test of the program alone, VASP made r²SCAN+rVV10 single points on the same structures for 1099 steps of smaller fragments without spin. Its barriers differed from our DFT code's by a mean 0.004 eV (0.6% of their mean size), and by at most 0.03."], "outcome": "The top is a saddle that was converged on DFT's forces, with a negative curvature along its mode. DFT relaxations from its two sides gave the structures before and after it. Those could stop at 0.05 eV/Å, so either may be a shelf and no true minimum.", "top_above_the_reactants_eV": {"rev-vdW-DF2": 0.72, "r²SCAN+rVV10": 0.78, "optB88-vdW": 0.72, "RPBE": 0.71, "range": "0.07 eV, 10% of their mean size (0.06 eV without RPBE)"}, "reaction_energy_eV": {"rev-vdW-DF2": -1.12, "r²SCAN+rVV10": -1.18, "optB88-vdW": -1.09, "RPBE": -0.92, "range": "0.26 eV, 24% of their mean size (0.09 eV without RPBE)", "signs": "agree"}, "rates": {"about": "By transition-state theory, at kT/h over the highest in free energy of the top and the two sides, with no tunnelling, diffusion or count of equivalent paths. Where two fragments meet, a constant is per site, and is to be multiplied by both coverages. The adsorbate's atoms vibrate harmonically on a rigid slab, with imaginary modes and those under 50 cm⁻¹ raised to that, which understates the entropy of what is loosely bound.", "°C": [200, 300, 400], "forward": {"rev-vdW-DF2_zero_point_change_to_the_top_eV": -0.08, "rev-vdW-DF2_prefactor_over_the_top_at_300_°C_per_s": "7.5e+12", "log10_rate_constant_per_s": {"rev-vdW-DF2": [6.0, 7.3, 8.2], "r²SCAN+rVV10": [5.4, 6.7, 7.7], "optB88-vdW": [6.0, 7.3, 8.2], "RPBE": [6.1, 7.3, 8.2], "range": [0.7, 0.6, 0.5], "range_without_RPBE": [0.6, 0.6, 0.5]}}, "backward": {"rev-vdW-DF2_zero_point_change_to_the_top_eV": 0.0, "rev-vdW-DF2_prefactor_over_the_top_at_300_°C_per_s": "2.7e+13", "log10_rate_constant_per_s": {"rev-vdW-DF2": [-6.2, -2.7, -0.3], "r²SCAN+rVV10": [-7.4, -3.7, -1.2], "optB88-vdW": [-5.8, -2.4, 0.0], "RPBE": [-4.0, -0.9, 1.3], "range": [3.4, 2.8, 2.5], "range_without_RPBE": [1.6, 1.3, 1.2]}}}, "in_rev-vdW-DF2": {"apart": {"CH2OH*": "C to 1 Si; O to 1 Ti", "CH2*": "C to 2 Si and 1 Ti; H to 1 Ti", "OH*": "O to 1 Si and 1 Ti"}, "along_the_path": {"before": {"eV_against_the_top_on_the_structures_mesh": -0.09, "parting_C1–O4_Å": 1.57, "bonded": "C to 1 Ti; O to 1 Si"}, "top": {"eV_against_the_top_on_the_structures_mesh": 0.0, "parting_C1–O4_Å": 1.84, "bonded": "C to 1 Si and 1 Ti; O to 1 Si"}, "after": {"eV_against_the_top_on_the_structures_mesh": -1.86, "parting_C1–O4_Å": 2.81, "bonded": "C to 1 Si and 2 Ti; O to 1 Si"}}, "at_the_top": {"bonds_to_the_slab_Å": {"C1–Ti(s)": [2.21], "C1–Si(s)": [2.4], "O4–Si(s)": [1.79]}, "own_bonds_Å": {"C1–H2": 1.1, "C1–H3": 1.1, "O4–H5": 0.98}, "bader_charge_e": -0.82, "bader_charges_e": {"C1": -0.27, "H2": 0.03, "H3": 0.05, "O4": -1.2, "H5": 0.57}, "work_function_eV": {"clean": 4.68, "with_it": 4.36}, "d_band_centre_of_the_bonded_atoms_when_clean_eV": 1.13, "largest_move_of_a_slab_atom_Å": 0.23, "wavenumbers_cm-1": "339i 98 126 154 407 460 530 622 785 992 1083 1327 2974 3059 3583", "structure_Å": "C1 0.00 0.00 1.28; H2 0.88 -0.27 1.88; H3 -0.62 0.72 1.83; O4 -1.01 -1.44 1.84; H5 -0.43 -2.15 2.19; Ti(s) 0.14 0.23 -0.90; Si(s) -1.37 -1.56 0.09"}}, "run_times": ["a search for a fragment's poses with the learned potential PET-MAD (77 atoms): 128 s on 16 vCPUs (AMD EPYC).", "a search for a step's saddles with the learned potential PET-MAD (77 atoms): 1,305 s on 16 vCPUs (AMD EPYC).", "rev-vdW-DF2 search for a saddle and its ends in our DFT code, with the learned potential PET-MAD choosing the steps (77 atoms): 624 s on 16 vCPUs (AMD EPYC).", "rev-vdW-DF2 relaxation of a slab in our DFT code (72 atoms): 25 s on 16 vCPUs (AMD EPYC).", "rev-vdW-DF2 single point on a slab in our DFT code, with a search for lower electronic states, 3 runs (72 to 77 atoms): 15 to 555 s each on 16 vCPUs (AMD EPYC, Intel Xeon).", "r²SCAN+rVV10 single point on a slab in our DFT code, with a search for lower electronic states, 2 runs (72 to 77 atoms): 68 to 217 s each on 16 vCPUs (AMD EPYC, Intel Xeon).", "optB88-vdW single point on a slab in our DFT code, with a search for lower electronic states, 2 runs (72 to 77 atoms): 23 to 133 s each on 16 vCPUs (AMD EPYC, Intel Xeon).", "RPBE single point on a slab in our DFT code, with a search for lower electronic states, 2 runs (72 to 77 atoms): 28 to 31 s each on 16 vCPUs (AMD EPYC).", "searches for saddles and their ends with a learned potential, and not DFT (77 atoms): 16 s on one shared H100.", "rev-vdW-DF2 force constants of an adsorbate by finite differences in our DFT code (77 atoms): 900 s on 16 vCPUs (Intel Xeon)."]}